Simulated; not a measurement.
{"formula": "Ba2Bi2O2S3", "space_group": "C2/m", "property": "orbital make-up of the electronic states", "method": {"name": "r²SCAN+rVV10, with Löwdin's projections of the states", "program": "our DFT code", "known_error": "In our tests on 61 crystals, our DFT code and VASP agreed within 0.05 eV on a centre and 1 point on a share nine times in ten, but another choice of orbitals often changes a share by 10 to 60% of itself, and typically moves a centre by 0.1 eV, or by 0.3 for an early metal's d and 0.7 for a metal's p."}, "notes": ["Our DFT code projects the states on free atoms' orbitals, made orthogonal by Löwdin's method, and our own script averages over energy, so counts and shares are approximate.", "A shell's centre is the mean energy of the middle 80% of its filled states, over all its element's atoms, and its marks are the means around their 10% and 90% points. Its count includes its share of the bonds, so a formally empty shell has one too.", "What a shell has below the lowest energy that is counted, as in the 2s bands of N, O and F, is left out, so its count can be short.", "Energies are from the valence-band top, and states are counted down to −12 eV, or −17 for Ba 5p and Bi 6s. A shell may have gaps between its marks, so its centre is a mean and needn't be a level. Weight in a distant band can pull a mark far out, and the centre too.", "The shares of the highest filled and the lowest empty state are means over any states that are degenerate with them. Those within 0.3 eV can differ, since a flatter band nearby can outweigh that state.", "The rest of the states lies in shells that aren't named, such as most elements' outer s, or in no orbital, as between the atoms. Most metals' empty p shells aren't projected on, so their neighbours' counts and shares take in part of that weight.", "The empty d shell of Ba is projected on for the shares, and not for the counts.", "The d shell of Ba is wide enough to take in part of the neighbours' states, so its weight in the filled states can be too high.", "These states are calculated without spin–orbit coupling, which would split Ba 5p and Bi 6p.", "The remaining notes are on the crystal's structure and ground state.", "Without spin–orbit coupling, the gap in r²SCAN+rVV10 of a compound of Pb, Bi or Po can be far wider than the real one, as it is in PbTe and Bi₂Te₃.", "With spin–orbit coupling a gap in r²SCAN+rVV10 is usually too narrow, so it needn't be nearer the real one than the gap without."], "values": {"filled_shells": {"Ba 5p": {"electrons_per_atom": 5.9, "centre_eV": -11.56, "lower_mark_eV": -12.2, "upper_mark_eV": -10.6}, "Bi 6s": {"electrons_per_atom": 1.8, "centre_eV": -9.37, "lower_mark_eV": -12.4, "upper_mark_eV": -2.7}, "Bi 6p": {"electrons_per_atom": 1.8, "centre_eV": -3.42, "lower_mark_eV": -5.7, "upper_mark_eV": -1.9}, "O 2p": {"electrons_per_atom": 5.2, "centre_eV": -2.44, "lower_mark_eV": -4.6, "upper_mark_eV": -1.3}, "S 3p": {"electrons_per_atom": 5.0, "centre_eV": -1.84, "lower_mark_eV": -4.1, "upper_mark_eV": -0.7}}, "shares_within_0.3_eV_of_the_valence_band_top_percent": {"S 3p": 73, "Bi 6s": 12, "O 2p": 7, "Bi 6p": 3, "Ba 5d": 3, "the rest": 2}, "shares_within_0.3_eV_of_the_conduction_band_bottom_percent": {"Bi 6p": 58, "S 3p": 10, "Ba 5d": 8, "O 2p": 4, "the rest": 19}, "shares_of_the_highest_filled_state_percent": {"S 3p": 73, "Bi 6s": 13, "O 2p": 6, "Ba 5d": 3, "Bi 6p": 2, "the rest": 3}, "shares_of_the_lowest_empty_state_percent": {"Bi 6p": 60, "Ba 5d": 10, "S 3p": 8, "O 2p": 3, "Bi 6s": 1, "the rest": 19}}, "structure": {"cell": {"a": 13.59, "b": 4.06, "c": 9.697, "beta": 124.8}, "sites": [["Ba", "4i", 0.0911, 0, 0.3905], ["Bi", "4i", 0.3139, 0, 0.8697], ["O", "4i", 0.3147, 0, 0.6573], ["S", "2a", 0, 0, 0], ["S", "4i", 0.3581, 0, 0.2723]], "relaxed_in": "r²SCAN+rVV10", "starting_structure": "a calculated one, made by putting other elements into a structure from the Materials Project or the Crystallography Open Database and relaxing it with the learned potential PET-OMat"}, "ground_state": {"method": "r²SCAN+rVV10", "program": "our DFT code", "energy_above_hull_meV_per_atom": 0, "magnetic_order": "none"}, "notes_on_the_results": {"notes": ["The highest energy at which Ba 5p holds most of the states is −11.04 eV, with no empty range between that and the next filled states."]}, "run_times": {"this_property": ["Our DFT code, r²SCAN+rVV10 single point with density of states, 2 runs (9 atoms, 7×7×7 k-mesh, 15×15×15 k-mesh for the density of states): 55 to 74 s each on 16 vCPUs (AMD EPYC).", "Of these, the runs added for the analysis of the shells (methods run: r²SCAN+rVV10) used 15 vCPU-minutes.", "Of these, the runs added for the analysis of the band edges (methods run: r²SCAN+rVV10) used 20 vCPU-minutes.", "A calculation may also rest on runs that weren't added for it."]}}